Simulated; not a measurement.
{"property": "adsorption energy", "adsorbate": "MgCp2", "adsorbate_name": "bis(cyclopentadienyl)magnesium", "adsorbate_formula": "C10H10Mg", "surface": "bare monoclinic ZrO₂(-111)", "series": ["Adsorption of the compounds MCp2 on bare monoclinic ZrO₂(-111), changing the central atom M", "Adsorption of MgCp2 on bare oxides, changing the oxide", "Adsorption of MgCp2 on monoclinic ZrO₂(-111), changing how the surface is ended"], "definition": "The energy of the slab with one adsorbate, less those of the relaxed clean slab and the free adsorbate, so that a negative one means binding. It has no zero-point, thermal or spin–orbit term.", "method": "Plane-wave PAW DFT, with a dipole correction and Gaussian smearing of 0.01 eV, extrapolated to none. r²SCAN+rVV10 relaxed the slabs at a cutoff of 570 eV with the Γ point. rev-vdW-DF2, RPBE-D3, HSE06-D3 and ωB97M-V are self-consistent single points on those structures, at 510 eV (570 for ωB97M-V). D3 is the dftd3 library's, with zero damping for RPBE and Becke–Johnson damping for HSE06. The free adsorbate is in a box, at Γ, relaxed from a conformer that the learned potential OrbMol chose. The DFT code's cutoffs are the middle of a smooth edge, and its single points have its search for lower electronic states. The slab's runs have no spin, and that with the adsorbate was tested for a magnetic state.", "slab": "The slab was cut from the bulk crystal, with 3 trilayers, of which the lowest is held. Its back is bare and relaxed. Its cell has 72 O and 36 Zr, and one adsorbate on one side, which is 0.75 per nm².", "search": "The learned potential PET-MAD with D3 and another learned potential proposed poses from 240 starts and 48 further moves. DFT took a few steps in 14 trials, and went on to relax 3. The search was for the whole molecule, and didn't look for its reactions, whose products may lie much lower. A further search with PET-MAD, from 80 more starts, let the molecule's ligands slip on its metal, and DFT's trials include its best whole poses. Starts were put in contact, so a barrier may lie between the gas and a structure here.", "known_errors": "Against 25 measured energies of small molecules on bare MgO, TiO₂ and ZnO, r²SCAN+rVV10 passed our check. It missed them by 0.12 eV on average (20% of their mean), always binding too strongly, and changes between like cases by 0.08 eV (23%). The other methods' errors in the energies were 9% in rev-vdW-DF2, 17% in RPBE-D3, 24% in HSE06-D3 and 19% in ωB97M-V. None of those adsorbates had Mg, so this case counts as unchecked. In 76 adsorptions of molecules on silicon and, less often, its oxide and nitride, mostly weak ones, the mean differences from our values corrected to CCSD(T) were 8% (0.05 eV) for r²SCAN+rVV10, 10% for rev-vdW-DF2, 12% for ωB97M-V, 15% for RPBE-D3 and 17% for HSE06-D3. In 70 random cases, two searches that were at least as thorough as this one differed by over 0.05 eV in five (by up to 1.2 eV, or about 50%), and in a sixth only one of them found a minimum with the molecule whole. So a lower structure is missed in a few per cent or more. In 25 cases, 1.3 to 2 times the area moved the energy by 0.02 eV on average (1%), and 0.19 at most. In 27 cases on nine crystalline faces, a slab half as thick again moved it by 0.01 eV on average (1%) and 0.08 at most, but on rutile TiO₂(110) the thickness moved it by up to 0.3 eV (12%).", "notes": ["A ligand has slipped or loosened, so that 3 of the molecule's 10 Mg–C bonds are still near a normal length."], "doubts": ["Some of these results are doubtful; see the notes after them."], "adsorption_energy_eV": {"r²SCAN+rVV10": -2.5, "rev-vdW-DF2": -2.13, "RPBE-D3": -2.02, "HSE06-D3": -2.79, "ωB97M-V": -2.62}, "agreement": "The 5 functionals agree on the sign. They span 0.77 eV, or 31% of r²SCAN+rVV10's value.", "in_r²SCAN+rVV10": {"geometry": {"about": "A bond here is a distance within 0.4 Å of the sum of two covalent radii, or 0.3 Å with H.", "binding": "Its Mg is bonded to 3 O of the surface; 3 of its C are each bonded to 1 Zr of the surface. Within the adsorbate 7 Mg–C bonds opened.", "bonds_to_the_surface": {"adsorbate Mg (which had bonds to 10 C) to surface O (which had bonds to 2 Zr)": {"ang": [1.92], "bond_index_ICOBI": [0.15]}, "adsorbate Mg (which had bonds to 10 C) to surface O (which had bonds to 3 Zr)": {"ang": [2.12, 2.13], "bond_index_ICOBI": [0.11, 0.1]}, "adsorbate C (which had bonds to 2 C, 1 H and 1 Mg) to surface Zr (which had bonds to 6 O)": {"ang": [2.61, 2.74, 2.81], "bond_index_ICOBI": [0.23, 0.18, 0.17]}}, "height_of_its_lowest_Mg_over_the_outermost_O_ang": 0.8, "its_most_changed_bonds_free_and_adsorbed_ang": {"Mg–C": [[2.322, 3.877], [2.322, 3.828], [2.322, 3.57], [2.322, 3.224]], "C–C": [[1.418, 1.399], [1.418, 1.434], [1.418, 1.402], [1.418, 1.404]]}, "largest_move_in_the_slab_but_for_H_ang": {"O": 0.4}, "shortest_distance_to_its_periodic_images_ang": 3.81}, "parts_of_the_energy_eV": {"straining_the_slab": 1.64, "straining_the_adsorbate": 3.37, "between_its_periodic_images_without_the_slab": 0.0, "joining_the_two_in_those_shapes": -7.51}, "rVV10's_term_within_the_whole_eV": -0.86, "bader_charges_e": {"net_on_the_adsorbate's_atoms": 0.33, "at_its_closest_bonds_before_and_after": {"surface O (which had bonds to 2 Zr)": [-1.21, -1.39], "adsorbate Mg (which had bonds to 10 C)": [1.71, 1.72], "surface O (which had bonds to 3 Zr)": [-1.36, -1.43], "adsorbate C (which had bonds to 2 C, 1 H and 1 Mg)": [-0.2, -0.22]}}, "dipole_of_the_free_adsorbate_debye": 0.0, "shift_of_the_vacuum_level_on_adsorption_eV": -0.12, "other_relaxed_structures": [{"binding": "Its Mg is bonded to 2 O of the surface; 2 of its C are each bonded to 1 Zr of the surface. Within the adsorbate 5 Mg–C bonds opened.", "closest_bonds": ["adsorbate Mg (which had bonds to 10 C) to surface O (which had bonds to 2 Zr), 1.99 Å", "adsorbate Mg (which had bonds to 10 C) to surface O (which had bonds to 3 Zr), 2.02 Å"], "energy_from_the_same_zero_eV": -2.06}], "structure": {"about": "In Å, from the slab's nearest atom, with z along the outward normal.", "cell_ang": [[11.97, 0.0, 0.0], [-4.981, 11.115, 0.0], [0.0, 0.0, 30.0]], "adsorbate": ["Mg -0.96 -1.48 0.77", "C -4.01 0.88 1.17", "C -2.68 0.89 1.66", "C -2.45 -0.36 2.29", "C -3.60 -1.15 2.14", "C -4.57 -0.39 1.44", "H -4.57 1.76 0.88", "H -2.07 1.77 1.77", "H -1.60 -0.59 2.93", "H -3.75 -2.17 2.49", "H -5.61 -0.68 1.32", "C 1.39 -3.50 1.65", "C 0.53 -2.62 2.32", "C -0.77 -3.22 2.34", "C -0.68 -4.45 1.67", "C 0.65 -4.63 1.24", "H 2.46 -3.37 1.56", "H 0.83 -1.71 2.82", "H -1.62 -2.89 2.91", "H -1.48 -5.18 1.59", "H 1.05 -5.60 0.93"], "nearest_atoms_of_the_slab": ["O 0.00 0.00 0.00", "O -2.53 -1.19 -0.63", "O -0.20 -2.52 -0.93", "O -5.67 3.72 -0.07", "O -5.81 1.18 -1.25", "O -6.59 -1.15 -1.03", "Zr 0.97 -4.32 -1.34", "O -2.69 2.87 -0.57", "Zr -4.59 2.86 -1.51", "O 2.97 -4.74 -0.67", "Zr -4.61 -0.63 -1.29", "Zr -1.59 0.98 -0.93", "O -3.41 -4.70 -0.49", "Zr -2.22 -3.21 -1.29", "O -1.02 -4.93 -1.37", "O 1.39 -6.29 -2.00", "Zr -2.25 -6.58 -0.99", "Zr 4.09 -2.82 -0.96", "Zr 1.09 -0.84 -1.54", "O 2.94 -0.91 -0.52", "O -3.41 0.91 -2.11", "O -6.36 -3.68 -0.04", "O -0.26 2.55 -0.99", "Zr 3.48 -6.73 -1.25", "Zr -7.82 0.63 -1.24", "O -0.63 0.09 -2.51", "O 2.10 -2.73 -2.14"]}}, "orbital_levels_from_the_vacuum_eV": {"about": "A thin slab's edges differ from a thick crystal's, and may be those of either face. An empty level within 1.2 eV of the vacuum is left out.", "r²SCAN+rVV10": {"clean_slab_over_the_whole_zone": {"highest_filled": -6.85, "lowest_empty": -2.74}, "free_adsorbate": {"highest_filled": -5.53}, "with_the_adsorbate_on_the_mesh": {"highest_filled": -5.81, "lowest_empty": -2.63, "shares_of_those_on_the_adsorbate": [0.91, 0.13]}}, "HSE06": {"clean_slab_over_the_whole_zone": {"highest_filled": -7.54, "lowest_empty": -2.34}, "free_adsorbate": {"highest_filled": -5.96}, "with_the_adsorbate_on_the_mesh": {"highest_filled": -6.2, "lowest_empty": -2.28, "shares_of_those_on_the_adsorbate": [0.92, 0.16]}}}, "notes_on_the_results": {"doubts": ["It counts as whole, but has 7 Mg–C bonds stretched by over 18%, and so has gone part of the way to a reaction."]}, "runs_below": "They are those on the slab with its adsorbate, and any that ran out of memory. The references' had like inputs, and are left out with their warnings. The first steps were stopped after six on purpose, which the DFT code can call a failure.", "run_times": ["relaxations with a learned potential, and not DFT (129 atoms): 41 s on one shared H100.", "search for poses with the learned potential PET-MAD-S 1.6.0 and D3, 2 runs (129 atoms): 1,697 to 2,177 s each on 16 vCPUs (AMD EPYC).", "r²SCAN+rVV10 first steps from several poses in the DFT code, 4 runs (129 atoms): 308 to 913 s each on 8 vCPUs (AMD EPYC, Intel Xeon).", "r²SCAN+rVV10 relaxation, 3 runs (129 atoms): 176 to 273 s each on 8 vCPUs (AMD EPYC, Intel Xeon).", "r²SCAN+rVV10 single point, 2 runs (129 atoms): 495 to 523 s each on 8 vCPUs (AMD EPYC).", "rev-vdW-DF2 and RPBE single points (129 atoms): 64 s on 8 vCPUs (AMD EPYC).", "HSE06 single point (129 atoms): 597 s on 8 vCPUs (AMD EPYC).", "run in the DFT code that needed more memory: 635 s on 8 vCPUs (AMD EPYC).", "ωB97M-V single point (129 atoms): 1,124 s on 16 vCPUs (Intel Xeon)."]}